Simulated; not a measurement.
{"formula": "La2ScVO6", "space_group": "P2_1/c", "property": "magnetic ordering temperature, exchange couplings and magnons", "method": {"name": "r²SCAN+U (U = 1 eV on V) fit to collinear orders' energies, with a classical Monte Carlo", "program": "The DFT code and UppASD 6.0.2", "known_error": "On oxides and fluorides with a U it was mostly too low, and came within a quarter of the measured ordering temperature for 7 of 9 in our first test but only 1 of 11 in a second, where it gave 0.1 to 2 times the measured one, and it was far too high for a ferromagnetic iodide."}, "notes": ["The couplings are from the energies of collinear orders, with the relaxed crystal held. 17 runs were made, in cells of up to 40 atoms. The k-meshes have 16 to 36 points.", "The magnons are from linear spin-wave theory without anisotropy.", "The Curie–Weiss temperature is much rougher than an ordering temperature, and can have the wrong sign where couplings compete.", "A coupling's neighbours are the number of such pairs that an atom of its first site has, on average.", "With the same couplings, quantum spins S would have mean-field and Curie–Weiss temperatures (S + 1)/S times as large as these classical ones.", "With a U the couplings and magnons may still be too strong. Classical spins order too low, which can hide that in the temperature.", "The remaining notes are on the crystal's structure and ground state.", "In our tests on oxides, the gap in r²SCAN with a U missed measured ones by 0.5 eV on average, and was about as often too wide as too narrow.", "r²SCAN+U can choose the wrong magnetic order, or give one to a crystal that really has none."], "values": {"neel_temperature_K": 20, "mean_field_temperature_K": 26, "curie_weiss_temperature_K": -21, "model_keeps_the_order": true, "magnon_bandwidth_meV": 7.9, "fastest_magnon_speed_km_per_s": 3.6, "slowest_magnon_speed_km_per_s": 2.6, "mean_spins_with_what_they_induce_μB": {"V": 2.0}, "chief_couplings": [{"pair": "V–V", "distance_Å": 5.59, "neighbours": 2, "spins": "parallel", "J_meV": 0.13}, {"pair": "V–V", "distance_Å": 5.66, "neighbours": 4, "spins": "opposed", "J_meV": -0.89}, {"pair": "V–V", "distance_Å": 5.66, "neighbours": 4, "spins": "opposed", "J_meV": -0.63}, {"pair": "V–V", "distance_Å": 5.66, "neighbours": 2, "spins": "parallel", "J_meV": 0.33}, {"pair": "V–V", "distance_Å": 7.95, "neighbours": 2, "spins": "parallel", "J_meV": -0.1}, {"pair": "V–V", "distance_Å": 8.07, "neighbours": 2, "spins": "parallel", "J_meV": -0.05}]}, "structure": {"cell": {"a": 5.589, "b": 5.654, "c": 9.8, "beta": 124.58}, "sites": [["La", "4e", 0.2582, 0.0412, 0.7506], ["Sc", "2a", 0, 0, 0], ["V", "2d", 0.5, 0, 0.5], ["O", "4e", 0.1644, 0.0233, 0.2508], ["O", "4e", 0.2592, 0.7026, 0.0451], ["O", "4e", 0.3437, 0.2131, 0.0451]], "relaxed_in": "r²SCAN+U (U = 1 eV on V)", "starting_structure": "a calculated one from the Alexandria database"}, "ground_state": {"method": "r²SCAN+U", "program": "dft", "energy_above_hull_meV_per_atom": 5, "magnetic_order": "antiferromagnetic"}, "notes_on_the_results": {"notes": ["They are fitted to E = −Σ J e·e over pairs of unit vectors, so a positive J favours parallel spins. There are 6 couplings, out to 8.1 Å, which take in those of longer bonds. The fit has no separate term for one bond within that reach. The fit misses the energies by 0.01 meV per spin, where those energies span 6.1 meV per spin.", "All of one atom's couplings add up to: V +6.71 meV. In such a sum each counts as positive where it favours this order. In the model, parallel spins lie 6.1 meV per spin above this order, with the structure held.", "In the model this order is stable against every small turn, so no spiral, canting or other order lies lower."]}, "run_times": {"this_property": ["r²SCAN+U single point, 16 runs (spin-polarised): from 11 s (20 atoms, 36 k-points) to 38 s (40 atoms, 16 k-points) on 16 vCPUs (AMD EPYC), summing to 7.1 min.", "r²SCAN+U single point (20 atoms, 36 k-points, spin-polarised): 34 s on 4 vCPUs (AMD EPYC).", "UppASD, classical Heisenberg Monte Carlo temperature scan with the model's ground state and spin waves (2 spins and 16 couplings per cell, supercells of some thousands of spins): 14 s on 16 vCPUs (Intel Xeon).", "Together these used 2.0 vCPU-hours."]}}